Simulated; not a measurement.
{"formula": "Ca3PCl3", "space_group": "Pm-3m", "property": "band gap under pressure", "method": {"name": "r²SCAN+rVV10, from cells of slightly less and more volume with the shape and atoms relaxed, at 0 K", "program": "dft", "known_error": "In our tests of r²SCAN on nine mostly stiff crystals without moments, the gap's dE/d ln V was on average 1.0 eV from the measured one and its dE/dP 7 meV per GPa, though a soft crystal's error per GPa can be many times that."}, "notes": ["The remaining notes are on the crystal's structure and ground state.", "The gap in r²SCAN+rVV10 is typically 20 to 30% too narrow, by our tests."], "caution": "The crystal's structure or ground state is in some doubt; see the notes after the results.", "structure": {"cell": {"a": 5.655}, "sites": [["Ca", "3c", 0, 0.5, 0.5], ["P", "1b", 0.5, 0.5, 0.5], ["Cl", "3d", 0.5, 0, 0]], "relaxed_in": "r²SCAN+rVV10", "starting_structure": "a measured one from the Crystallography Open Database"}, "values": {"gap_slope_with_pressure_meV_per_GPa": -51.2, "gap_slope_with_log_volume_eV": 2.33, "least_direct_gap_slope_with_log_volume_eV": 2.33, "hydrostatic_bulk_modulus_GPa": 45.5}, "ground_state": {"method": "r²SCAN+rVV10", "program": "dft", "energy_above_hull_meV_per_atom": 0, "band_gap_eV": 2.11, "magnetic_order": "none"}, "notes_on_the_results": {"notes": ["With 2% less and more volume (steps of 0.02 in ln V), and the shape and atoms relaxed, the pressure changes by +0.95 and −0.87 GPa, which is a bulk modulus of 45.5 GPa.", "The r²SCAN+rVV10 gap changes by −48 meV when squeezed and by +45 meV when stretched, so dE/d ln V is 2.33 eV and dE/dP is −51.2 meV per GPa.", "The gap stays direct, so the least direct gap has nearly the same slope.", "The remaining notes are on the crystal's structure and ground state.", "Learned potentials relaxed some other structures of this formula and put them higher, and DFT didn't calculate them, so one may still be lower."]}, "run_times": {"this_property": ["r²SCAN+rVV10 relaxation in a fixed cell, 3 runs (7 atoms, 256 k-points, 1 step): 6 to 8 s each on 4 vCPUs (AMD EPYC), summing to 21 s.", "r²SCAN+rVV10 single point with band energies, 3 runs (7 atoms, 54 k-points, bands at 26 k-points): 9 to 10 s each on 4 vCPUs (AMD EPYC), summing to 28 s.", "Together these used 3.3 vCPU-minutes."]}}